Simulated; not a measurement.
{"formula": "KCdAsCl6", "space_group": "P312", "property": "band gap", "method": {"name": "HSE06, without phonons or spin–orbit coupling, but for the values that name the coupling", "program": "dft"}, "notes": ["HSE06's band edges were sought on its k-mesh, at points where the ground state's bands lie at or near their edges, and where its own levels pointed to a narrower gap. So a place that symmetry doesn't fix is usually taken from those bands, and is only rough.", "The change that spin–orbit coupling makes to the gap is from HSE06 made self-consistent with it.", "Coordinates of k are in the reciprocal axes of the conventional cell."], "structure": {"cell": {"a": 6.651, "c": 6.63}, "sites": [["K", "1a", 0, 0, 0], ["Cd", "1d", "1/3", "2/3", 0.5], ["As", "1f", "2/3", "1/3", 0.5], ["Cl", "6l", 0.3766, 0.0133, 0.2789]], "relaxed_in": "r²SCAN+rVV10", "starting_structure": "a calculated one from the Alexandria database"}, "values": {"band_gap_eV": 4.4, "gap_type": "indirect, but nearly direct", "valence_top_at": "A", "conduction_bottom_at": "near k = (0.67, −0.33, 0.21)", "least_direct_gap_eV": 4.42, "least_direct_gap_at": "near k = (0.67, −0.33, 0.21)", "band_gap_with_spin_orbit_eV": 4.29, "least_direct_gap_with_spin_orbit_eV": 4.32}, "ground_state": {"method": "r²SCAN+rVV10", "program": "dft", "energy_above_hull_meV_per_atom": 65, "band_gap_eV": 3.73, "magnetic_order": "none"}, "notes_on_the_results": {"on_the_method": {"known_error": "In our tests on ten ionic halides to which it gave 4 to 6 eV, HSE06 was 1.1 to 2.6 eV narrower than the measured band gap."}}, "run_times": {"this_property": ["HSE06 single point with band energies (9 atoms, 3×3×3 k-mesh, bands at 6 k-points): 37 s on 16 vCPUs (Intel Xeon).", "r²SCAN+SOC single point with band energies (9 atoms, 3×3×3 k-mesh, with a search for the band edges over many further k-points): 18 s on 16 vCPUs (Intel Xeon).", "HSE06+SOC single point with band energies (9 atoms, 3×3×3 k-mesh, bands at 2 k-points): 4.2 min on 16 vCPUs (Intel Xeon).", "r²SCAN single point, 2 runs (9 atoms): 10 s (4×4×4 k-mesh) and 18 s (192 k-points) on 4 vCPUs (Intel Xeon).", "r²SCAN single point with band energies, 3 runs (9 atoms, 4×4×4 k-mesh): from 15 s (bands at 24 k-points) to 23 s (bands at 63 k-points) on 4 vCPUs (Intel Xeon), summing to 57 s.", "Together these used 88 vCPU-minutes."]}}